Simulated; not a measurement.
{"formula": "Y2Zr2O7", "space_group": "Fd-3m", "property": "infrared spectrum", "method": {"name": "r²SCAN, from the harmonic vibrations at Γ and the Born charges", "program": "dft", "known_error": "In our tests of r²SCAN on 200 measured infrared and Raman lines of 41 crystals, half of the frequencies were within 1.6% and nine in ten within 7%, soft ones worst, but no intensity was compared with a measurement."}, "notes": ["By symmetry, the optical modes are A1g + Eg + 4T2g, seen in Raman spectra alone; 7T1u, seen in infrared spectra alone; and 3A2u + 3Eu + 2T1g + 4T2u, seen in neither.", "Only a few kinds of bond are examined in naming a mode's motion, so it may also stretch others.", "The lines are at their harmonic, transverse frequencies. Stability away from Γ wasn't calculated. Intensities are areas, averaged over directions and for a mole of the formula as it's written. A relative one has the largest as 100, and is null where symmetry forbids the line. Only the main shares of the kinetic energy are given.", "The remaining notes are on the crystal's structure and ground state.", "The gap in r²SCAN is typically 20 to 30% too narrow, by our tests."], "caution": "The crystal's structure or ground state is in some doubt; see the notes after the results.", "values": {"infrared_active_lines": 7, "strongest_line_cm-1": 331, "its_intensity_km_per_mol": 5418, "total_intensity_km_per_mol": 13266, "highest_polar_longitudinal_frequency_cm-1": 694, "lines": [{"frequency_cm-1": 53, "symmetry": "T2u", "relative_intensity": null, "raman_active": false, "kinetic_energy": "Y 98%"}, {"frequency_cm-1": 90, "symmetry": "T1u", "relative_intensity": 8, "raman_active": false, "kinetic_energy": "Y 45%, Zr 35%, O 19%"}, {"frequency_cm-1": 92, "symmetry": "Eu", "relative_intensity": null, "raman_active": false, "kinetic_energy": "Y 78%, O 22%"}, {"frequency_cm-1": 116, "symmetry": "Eu", "relative_intensity": null, "raman_active": false, "kinetic_energy": "Zr 45%, O 44%"}, {"frequency_cm-1": 132, "symmetry": "T2u", "relative_intensity": null, "raman_active": false, "kinetic_energy": "Zr 94%"}, {"frequency_cm-1": 132, "symmetry": "T1u", "relative_intensity": 44, "raman_active": false, "kinetic_energy": "Y 60%, O 29%"}, {"frequency_cm-1": 189, "symmetry": "T1u", "relative_intensity": 16, "raman_active": false, "kinetic_energy": "O 70%, Zr 27%"}, {"frequency_cm-1": 198, "symmetry": "T1u", "relative_intensity": 21, "raman_active": false, "kinetic_energy": "O 38%, Y 38%, Zr 25%"}, {"frequency_cm-1": 234, "symmetry": "T1g", "relative_intensity": null, "raman_active": false, "kinetic_energy": "O 100%"}, {"frequency_cm-1": 257, "symmetry": "A2u", "relative_intensity": null, "raman_active": false, "kinetic_energy": "Y 58%, O 30%"}, {"frequency_cm-1": 302, "symmetry": "T2g", "relative_intensity": null, "raman_active": true, "kinetic_energy": "O 100%"}, {"frequency_cm-1": 304, "symmetry": "A2u", "relative_intensity": null, "raman_active": false, "kinetic_energy": "Zr 88%"}, {"frequency_cm-1": 308, "symmetry": "T2u", "relative_intensity": null, "raman_active": false, "kinetic_energy": "O 96%"}, {"frequency_cm-1": 330, "symmetry": "Eg", "relative_intensity": null, "raman_active": true, "kinetic_energy": "O 100%"}, {"frequency_cm-1": 331, "symmetry": "T1u", "relative_intensity": 100, "raman_active": false, "kinetic_energy": "O 50%, Zr 39%"}, {"frequency_cm-1": 391, "symmetry": "A2u", "relative_intensity": null, "raman_active": false, "kinetic_energy": "O 65%, Y 35%"}, {"frequency_cm-1": 400, "symmetry": "T2g", "relative_intensity": null, "raman_active": true, "kinetic_energy": "O 100%"}, {"frequency_cm-1": 402, "symmetry": "T1u", "relative_intensity": 25, "raman_active": false, "kinetic_energy": "O 81%, Zr 16%", "motion": "stretches Zr–O"}, {"frequency_cm-1": 418, "symmetry": "Eu", "relative_intensity": null, "raman_active": false, "kinetic_energy": "Zr 55%, O 35%", "motion": "stretches Zr–O"}, {"frequency_cm-1": 500, "symmetry": "A1g", "relative_intensity": null, "raman_active": true, "kinetic_energy": "O 100%"}, {"frequency_cm-1": 522, "symmetry": "T2g", "relative_intensity": null, "raman_active": true, "kinetic_energy": "O 100%"}, {"frequency_cm-1": 527, "symmetry": "T1u", "relative_intensity": 31, "raman_active": false, "kinetic_energy": "O 90%", "motion": "stretches Zr–O"}, {"frequency_cm-1": 587, "symmetry": "T1g", "relative_intensity": null, "raman_active": false, "kinetic_energy": "O 100%", "motion": "stretches Zr–O"}, {"frequency_cm-1": 602, "symmetry": "T2u", "relative_intensity": null, "raman_active": false, "kinetic_energy": "O 98%", "motion": "stretches Zr–O"}, {"frequency_cm-1": 778, "symmetry": "T2g", "relative_intensity": null, "raman_active": true, "kinetic_energy": "O 100%", "motion": "stretches Zr–O"}]}, "structure": {"origin_choice": 2, "cell": {"a": 10.493}, "sites": [["Y", "16c", 0, 0, 0], ["Zr", "16d", 0.5, 0.5, 0.5], ["O", "8a", 0.125, 0.125, 0.125], ["O", "48f", 0.4099, 0.125, 0.125]], "relaxed_in": "r²SCAN", "starting_structure": "a calculated one from the Materials Project"}, "ground_state": {"method": "r²SCAN", "program": "dft", "energy_above_hull_meV_per_atom": 55, "magnetic_order": "none"}, "notes_on_the_results": {"notes": ["The Born charges, as means over directions and each element's atoms, are 3.93 for Y, 5.59 for Zr and −2.72 for O. A line's dipole needn't follow from the mean Born charges, since their principal values run from −3.88 to −1.89 for O. A flat surface's strongest phonon polariton, at which the permittivity is −1, lies at 650 cm⁻¹.", "The remaining notes are on the crystal's structure and ground state.", "Learned potentials relaxed some other structures of this formula and put them higher, and DFT didn't calculate them, so one may still be lower."]}, "run_times": {"this_property": ["r²SCAN DFPT Γ-point phonons, permittivity and Born charges with their ground state (22 atoms, 3×3×3 k-mesh, further k-points of its own for the field's response): 33 s on 16 vCPUs (AMD EPYC)."]}}